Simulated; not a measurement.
{"formula": "C13H10BrN3O2", "space_group": "P-1", "property": "refractive index and optical absorption", "method": {"name": "r²SCAN+rVV10 by independent particles, moved to HSE06's gap, without excitons, local fields, phonons or spin–orbit coupling", "program": "dft", "known_error": "In our tests on three crystals of molecules or rare-gas atoms the refractive index was 6 to 9% too high, partly because their relaxed cells are denser than the measured ones."}, "notes": ["Local fields, which are strong in a molecule or a molecular ion, would lower the index most along its bonds, and can halve the birefringence, though they hardly changed a carbonate's.", "The onsets rest on HSE06's gap, which is too narrow in such crystals, and leave out excitons, which lower a real edge and so take back much of that error, or reverse it. In our two tests, that gap lay 0.3 and 0.4 eV above the measured edge of absorption.", "Coordinates of k are in the reciprocal axes of the conventional cell.", "The remaining notes are on the crystal's structure and ground state.", "In a crystal of molecules, the gap in r²SCAN+rVV10 was typically 35 to 45% narrower than by G₀W₀ in our tests."], "structure": {"cell": {"a": 7.358, "b": 7.834, "c": 11.07, "alpha": 72.72, "beta": 84.94, "gamma": 74.43}, "sites": [["C", "2i", -0.015, 0.1157, 0.3246], ["C", "2i", 0.0391, 0.0261, 0.7201], ["C", "2i", 0.0768, 0.7037, 0.748], ["C", "2i", 0.1225, 0.9933, 0.8341], ["C", "2i", 0.1595, 0.6649, 0.8656], ["C", "2i", 0.1831, 0.8095, 0.9101], ["C", "2i", 0.2177, 0.4816, 0.9465], ["C", "2i", 0.2653, 0.7661, 0.0319], ["C", "2i", 0.3166, 0.5901, 0.1068], ["C", "2i", 0.329, 0.2609, 0.1145], ["C", "2i", 0.4169, 0.3281, 0.6229], ["C", "2i", 0.4028, 0.1617, 0.2417], ["C", "2i", 0.4905, 0.1338, 0.6138], ["H", "2i", 0.0581, 0.5915, 0.7158], ["H", "2i", 0.0542, 0.0847, 0.4137], ["H", "2i", 0.1403, 0.1062, 0.8656], ["H", "2i", 0.2866, 0.8777, 0.0637], ["H", "2i", 0.3146, 0.3321, 0.7002], ["H", "2i", 0.3488, 0.4159, 0.5342], ["H", "2i", 0.3802, 0.0798, 0.5907], ["H", "2i", 0.3774, 0.5471, 0.1996], ["H", "2i", 0.3964, 0.8784, 0.4564], ["H", "2i", 0.469, 0.6169, 0.3612], ["O", "2i", 0.4291, 0.2384, 0.3171], ["O", "2i", 0.4345, 0.9802, 0.2627], ["N", "2i", 0.2114, 0.3225, 0.9288], ["N", "2i", 0.2813, 0.1867, 0.0334], ["N", "2i", 0.2908, 0.4496, 0.0636], ["Br", "2i", 0.0505, 0.7255, 0.3817]], "relaxed_in": "r²SCAN+rVV10", "starting_structure": "a measured one from the Crystallography Open Database"}, "values": {"refractive_index_at_long_wavelengths": 1.88, "electronic_permittivity": 3.52, "refractive_index_at_589_nm": 1.96, "refractive_index_at_589_nm_by_polarisation": {"at 29° from a": 1.55, "at 38° from b": 1.96, "at 52° from b": 2.29}, "birefringence_at_long_wavelengths": 0.62, "birefringence_at_589_nm": 0.746, "abbe_number": 13, "onset_of_direct_absorption_at_1_per_μm_eV": 3.92, "onset_above_band_gap_eV": 0.05, "onset_of_direct_absorption_at_10_per_μm_eV": 3.94, "direct_absorption_at_589_nm_per_μm": 0, "efficiency_of_an_ideal_solar_cell_0.5_μm_thick_by_direct_absorption_percent": 0.1}, "ground_state": {"method": "r²SCAN+rVV10", "program": "dft", "energy_above_hull_meV_per_atom": 290, "magnetic_order": "none"}, "notes_on_the_results": {"notes": ["Every transition is moved up by 0.70 eV, which makes the least direct gap 3.92 eV, as in HSE06. The band gap in HSE06 is 3.87 eV, and without phonons nothing is absorbed between the two.", "The transition across r²SCAN+rVV10's least direct gap, at a point near k = (0.04, −0.16, 0.07), is weak: its Kane energy 2|p|²/m is 0.86 eV, as a mean over polarisations. The first transition at that point whose mean Kane energy is 1 eV or more lies 0.13 eV higher. But absorption is strong just above that gap, so the transition across the least direct gap doesn't describe the edge.", "Some polarisation reaches 1 per μm at 3.92 eV, and at 4.10 eV all of them do, a spread of 0.18 eV. The first polarisation lies at 43° from b and the last at 41° from a, 87° apart.", "Up to 11 eV, the mean ε₂, smoothed by 0.1 eV, has peaks of 6.4 at 4.7 eV, 1.7 at 6.6 eV, 1.2 at 7.5 eV and 2.0 at 8.6 eV.", "The remaining notes are on the crystal's structure and ground state.", "Its volume ends 7% smaller than in the measured structure from which it began. The calculation leaves out thermal and zero-point expansion."]}, "run_times": {"this_property": ["HSE06 single point with band energies (58 atoms, 12 k-points, bands at 8 k-points): 24 s on 16 vCPUs (AMD EPYC).", "r²SCAN+rVV10 single point with independent-particle optics (58 atoms, 32 k-points, 237 bands, k·p interpolation between the k-points): 95 s on 16 vCPUs (Intel Xeon).", "r²SCAN+rVV10 single point with independent-particle optics (58 atoms, 32 k-points, 1 k-point for the optics, 82 empty bands): 42 s on 16 vCPUs (Intel Xeon).", "Together these used 43 vCPU-minutes."]}}